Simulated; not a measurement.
{"series": "Mo(CH2CHCH2)* + O* → Mo* + CH2CH(CH2)O*, on the clean faces of conductors", "what_changes": "the face", "about": "These values are gathered from the members' own records, and the series may have further members that aren't given here. A pair of members is compared in the methods that have both. The methods disagree on it if two put it in opposite orders, each by more than any stated margin, and it's otherwise too close to tell if one is within that margin. Signs are counted likewise. A percentage is null where the mean size is within the margin. Agreement between methods doesn't show that they're right.", "quantities": [{"quantity": "the reaction's energy, in eV", "methods_and_checks": ["Plane-wave PAW DFT. rev-vdW-DF2 made the structures and vibrations, from starts that learned potentials proposed, and r²SCAN+rVV10, optB88-vdW and RPBE are single points on those structures. optB88-vdW is close kin to rev-vdW-DF2, so their agreement shows little, and RPBE has no dispersion, so it binds large fragments too weakly. A star marks what is adsorbed. Each fragment is alone in its cell on a clean face, where a film that grows is crowded and rough. Energies are electronic, with no zero-point energy unless they say so. Against 9 binding energies of H, O and small molecules on Ru, Rh and Ir, derived from measurements, the mean absolute error was 0.33 eV (29% of the mean size) in rev-vdW-DF2, 0.49 (43%) in r²SCAN+rVV10, 0.33 (29%) in optB88-vdW and 0.29 (25%) in RPBE. In rev-vdW-DF2, all of them were too strong. RPBE's error is mostly that of NH₃ and two alkanes, which it binds too weakly or not at all. In rev-vdW-DF2, 7 differences between them of over 0.2 eV (0.61 on average) were 25% off, and 100% had the right sign. So rev-vdW-DF2 missed our pass mark (0.2 eV and 25%, with differences under 50% off and 85% right in sign). Trends between faces are barely tested. No measured case had a halogen, a precursor or a large ligand, or was on Mo or a compound. In all 26 whole reactions that were checked against tabulated enthalpies (of metal halides, carbonyls and RuO₄), all four methods put the way from the gaseous precursor to the film too far uphill, by a mean 1.6 to 1.9 eV a molecule (47% to 57% of the mean size). Their spread doesn't show this error, and how it's shared among the steps is unknown."], "members": [{"member": "Mo(110)", "rev-vdW-DF2": 1.8, "r²SCAN+rVV10": 1.86, "optB88-vdW": 1.75, "RPBE": 1.75}, {"member": "Mo(111)", "rev-vdW-DF2": 1.53, "r²SCAN+rVV10": 1.66, "optB88-vdW": 1.48, "RPBE": 1.47}, {"member": "Mo(321)", "rev-vdW-DF2": 1.62, "r²SCAN+rVV10": 1.72, "optB88-vdW": 1.62, "RPBE": 1.67}], "agreement": {"margin": 0.05, "all methods but RPBE": {"on_each_member's_sign": {"agree": 3, "disagree": 0}, "on_each_pair's_order": {"agree": 3, "disagree": 0}}, "all methods": {"on_each_member's_sign": {"agree": 3, "disagree": 0}, "on_each_pair's_order": {"agree": 3, "disagree": 0}}, "r²SCAN+rVV10 against rev-vdW-DF2": {"on_each_member's_sign": {"agree": 3, "disagree": 0}, "on_each_pair's_order": {"agree": 3, "disagree": 0}, "mean_difference": 0.0967, "mean_absolute_difference_as_percent_of_the_mean_size": 5.9, "mean_absolute_difference_in_changes_between_members_as_percent_of_their_mean_size": 25.9}, "optB88-vdW against rev-vdW-DF2": {"on_each_member's_sign": {"agree": 3, "disagree": 0}, "on_each_pair's_order": {"agree": 3, "disagree": 0}, "mean_difference": -0.0333, "mean_absolute_difference_as_percent_of_the_mean_size": 2.0, "mean_absolute_difference_in_changes_between_members_as_percent_of_their_mean_size": 18.5}, "RPBE against rev-vdW-DF2": {"on_each_member's_sign": {"agree": 3, "disagree": 0}, "on_each_pair's_order": {"agree": 3, "disagree": 0}, "mean_difference": -0.02, "mean_absolute_difference_as_percent_of_the_mean_size": 3.2, "mean_absolute_difference_in_changes_between_members_as_percent_of_their_mean_size": 40.7}}}, {"quantity": "the barrier, as the rise from the reactants to the highest of them, the top and the products, in eV", "methods_and_checks": ["Plane-wave PAW DFT. rev-vdW-DF2 made the structures and vibrations, from starts that learned potentials proposed, and r²SCAN+rVV10, optB88-vdW and RPBE are single points on those structures. optB88-vdW is close kin to rev-vdW-DF2, so their agreement shows little, and RPBE has no dispersion, so it binds large fragments too weakly. A star marks what is adsorbed. Each fragment is alone in its cell on a clean face, where a film that grows is crowded and rough. Energies are electronic, with no zero-point energy unless they say so. Against 15 barriers of small molecules on Ru, Rh, Ir and NiAl, derived from measurements (three are those of functionals that match molecular beams, one of them RPBE), the mean absolute error was 0.41 eV (46% of the mean size) in rev-vdW-DF2, 0.50 (55%) in r²SCAN+rVV10, 0.35 (39%) in optB88-vdW and 0.16 (18%) in RPBE. On average rev-vdW-DF2 put the 7 from the gas 0.56 eV (77%) too low, the 5 splittings on the surface 0.29 eV (31%) too low and the 3 recombinations 0.28 eV (22%) too high. In rev-vdW-DF2, 29 differences between them of over 0.2 eV (0.87 on average) were 58% off, and 86% had the right sign. So rev-vdW-DF2 missed our pass mark (0.2 eV and 25%, with differences under 50% off and 85% right in sign). RPBE met it. Trends between faces are barely tested. No measured case had a halogen, a precursor or a large ligand, or was on Mo or a silicide. In all 26 whole reactions that were checked against tabulated enthalpies (of metal halides, carbonyls and RuO₄), all four methods put the way from the gaseous precursor to the film too far uphill, by a mean 1.6 to 1.9 eV a molecule (47% to 57% of the mean size). Their spread doesn't show this error, and how it's shared among the steps is unknown."], "members": [{"member": "Mo(110)", "note": "On the lowest proposed path DFT couldn't converge this step's saddle, so the barrier is only an estimate, which may be too high or too low.", "rev-vdW-DF2": 2.01, "r²SCAN+rVV10": 2.08, "optB88-vdW": 2.01, "RPBE": 2.03}, {"member": "Mo(111)", "note": "On a rigid slab the saddle has no imaginary mode, so its lowest one is left out of the rates. ", "rev-vdW-DF2": 2.12, "r²SCAN+rVV10": 2.25, "optB88-vdW": 2.07, "RPBE": 2.25}, {"member": "Mo(321)", "rev-vdW-DF2": 2.66, "r²SCAN+rVV10": 2.86, "optB88-vdW": 2.61, "RPBE": 2.82}], "agreement": {"margin": 0.05, "all methods but RPBE": {"on_each_member's_sign": {"agree": 3, "disagree": 0}, "on_each_pair's_order": {"agree": 3, "disagree": 0}}, "all methods": {"on_each_member's_sign": {"agree": 3, "disagree": 0}, "on_each_pair's_order": {"agree": 3, "disagree": 0}}, "r²SCAN+rVV10 against rev-vdW-DF2": {"on_each_member's_sign": {"agree": 3, "disagree": 0}, "on_each_pair's_order": {"agree": 3, "disagree": 0}, "mean_difference": 0.133, "mean_absolute_difference_as_percent_of_the_mean_size": 5.9, "mean_absolute_difference_in_changes_between_members_as_percent_of_their_mean_size": 20.0}, "optB88-vdW against rev-vdW-DF2": {"on_each_member's_sign": {"agree": 3, "disagree": 0}, "on_each_pair's_order": {"agree": 3, "disagree": 0}, "mean_difference": -0.0333, "mean_absolute_difference_as_percent_of_the_mean_size": 1.5, "mean_absolute_difference_in_changes_between_members_as_percent_of_their_mean_size": 7.7}, "RPBE against rev-vdW-DF2": {"on_each_member's_sign": {"agree": 3, "disagree": 0}, "on_each_pair's_order": {"agree": 3, "disagree": 0}, "mean_difference": 0.103, "mean_absolute_difference_as_percent_of_the_mean_size": 4.6, "mean_absolute_difference_in_changes_between_members_as_percent_of_their_mean_size": 21.5}}}]}